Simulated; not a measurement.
{"formula": "C4H2Cl2N4O2", "space_group": "C2/c", "property": "point defect", "of": {"defect": "S on O's site", "site": ["O", "8f", 0.022, 0.1569, 0.0758]}, "method": {"name": "HSE06 supercell at one k-point, with the atoms held where r²SCAN+rVV10 left them after a search in PBEsol, and corrected for its size", "program": "VASP 6.6.1, with our DFT code for the band gap and the permittivities, and pydefect 0.10.1 for the correction"}, "notes": ["Charges from +2 to −2 were calculated, in a supercell of 112 atoms whose images lie 9.3 Å apart. There, at one mean-value k-point, away from Γ, VASP relaxed 16 defect structures with PBEsol, and then, with r²SCAN+rVV10, the best at each charge that the defect held. A relaxation stops, often at its first step in the second functional, once it is predicted to gain under 4 meV more in the first or 8 meV in the second, and that gain is counted. One that runs out of steps may have up to 50 meV left. The size correction (after Kumagai and Oba) uses a static permittivity of 2.9 to 4.5 by axis. Of two sites it is on the one that is lowest at a charge of 0, by 0.20 eV in PBEsol. Its other charges were started only there, and on another site its levels may differ.", "An electron that might trap itself beside it wasn't sought. Only the nearest neighbours are listed, so longer bonds may be left out.", "The remaining notes are on the crystal's structure and ground state.", "In a crystal of molecules, the gap in r²SCAN+rVV10 was typically 35 to 45% narrower than by G₀W₀ in our tests."], "caution": "Some of these results are doubtful; see the notes after them.", "values": {"host_band_gap_eV": 3.5, "stable_charges": null, "transition_levels": [{"charges": "0/-1", "above_valence_band_eV": null, "below_conduction_band_eV": null}]}, "structure": {"cell": {"a": 17.511, "b": 6.495, "c": 13.884, "beta": 115.71}, "sites": [["C", "8f", 0.1128, 0.4314, 0.1173], ["C", "8f", 0.1426, 0.3839, 0.6735], ["C", "8f", 0.1639, 0.3381, 0.0718], ["C", "8f", 0.2523, 0.3869, 0.6317], ["H", "8f", 0.0979, 0.0745, 0.0115], ["H", "8f", 0.1874, 0.1211, 0.9858], ["O", "8f", 0.0212, 0.4501, 0.3926], ["O", "8f", 0.022, 0.1569, 0.0758], ["N", "8f", 0.0335, 0.3415, 0.1002], ["N", "8f", 0.148, 0.1618, 0.0195], ["N", "8f", 0.2132, 0.2932, 0.6827], ["N", "8f", 0.2334, 0.4405, 0.0784], ["Cl", "8f", 0.0934, 0.2628, 0.7404], ["Cl", "8f", 0.1593, 0.238, 0.3646]], "relaxed_in": "r²SCAN+rVV10", "starting_structure": "a measured one from the Crystallography Open Database"}, "ground_state": {"method": "r²SCAN+rVV10", "program": "our DFT code", "energy_above_hull_meV_per_atom": 369, "magnetic_order": "none"}, "notes_on_the_results": {"notes": ["VASP then ran HSE06 on three of the defect's structures and on the perfect cell, with the atoms held. Those are the states that were stable in r²SCAN or might become so, and the hybrid hasn't tested any other charge. The valence-band top is the perfect cell's highest level, moved by r²SCAN's step from its k-point to the true top, and the gap of 3.5 eV is HSE06's by our DFT code.", "The study in r²SCAN has these doubts. At a charge of −1, but for the move of the conduction-band bottom to HSE06's, electrons are bound hardly more deeply than in the perfect crystal, if at all, and may lie on the host. So that charge isn't counted. Whether a charge more negative than 0 is stable isn't known, since that turns on an energy that this method can't give. The hybrid ran only on its structures, so a level beside a charge of −1 isn't settled here either.", "As the Fermi level rises through the gap, the defect's charge seems to go from 0 to −1. (0/−1) isn't settled, and came out 3.40 eV above the valence-band top and 0.10 eV below the conduction-band bottom. No positive state was found to be stable in the gap (though the crossing (+1/0) lies only 0.09 eV inside the valence band).", "Counting from the valence-band top, the study from r²SCAN+rVV10's energies, in the same gap, has (+1/0) at 0.16 eV; (0/−1) at 3.14 eV. Not all of that study's levels are settled.", "At a charge of 0, it has 1 N at 1.64 Å, where O had 1 N at 1.24 Å, and lies 0.6 Å off the site. At a charge of −1, with one unpaired electron and 57% of the atoms' spin on one O and one N, it has 1 N at 1.68 Å, where O had 1 N at 1.24 Å, and lies 0.7 Å off the site.", "At a charge of +1, HSE06 leaves a force of 0.9 eV/Å, net of any in the perfect cell, on an atom of a localised state that misses being stable by 0.09 eV, so that state might gain up to some tenths of an eV by relaxing.", "HSE06 often makes so wide a gap too narrow, by a few tenths of an eV or, in the widest, by over 2 eV, so levels may lie further from one edge or both than is given, and one just inside the true gap may be missed.", "The remaining notes are on the crystal's structure and ground state.", "Its volume ends 7% smaller than in the measured structure from which it began. The calculation leaves out thermal and zero-point expansion."], "on_the_method": {"known_error": "This sort of defect wasn't checked systematically, but donors' levels deeper than 0.1 eV were 0.3 eV from measured ones on average, and anion vacancies' 0.5 eV."}}, "run_times": {"this_property": ["Our DFT code, r²SCAN single point, 2 runs (56 atoms): 17 s (24 k-points) and 31 s (72 k-points) on 16 vCPUs (Intel Xeon).", "Our DFT code, r²SCAN single point with band energies, 4 runs (56 atoms): from 8 s (24 k-points, bands at 10 k-points) to 28 s (24 k-points, bands at 52 k-points) on 16 vCPUs, summing to 70 s.", "Our DFT code, HSE06 single point with band energies (56 atoms, 16 k-points, bands at 2 k-points): 7.0 min on 32 vCPUs (AMD EPYC).", "Our DFT code, r²SCAN DFPT Γ-point phonons, permittivity and Born charges with their ground state (56 atoms, 24 k-points, further k-points of its own for the field's response): 4.6 min on 16 vCPUs (Intel Xeon).", "pydefect, finite-size charge corrections, 18 runs: 2 to 3 s each on 4 vCPUs, summing to 46 s.", "Its runs, timed or not, include those on the perfect crystal, and the semilocal search for the defect's structures."]}}